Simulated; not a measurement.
{"material": "amorphous SiO₂/largely crystalline HfO₂ with an oxide layer of Y", "family": "dipole layers between amorphous silica and largely crystalline hafnia", "design": {"dopant": "Y", "codopant": null, "share": 50}, "added_cations_1e14_per_cm2": {"Y": 7.26}, "method": "Learned potentials made this structure. NEP89 quenched the two films, and PET-MAD relaxed them, and then, with every mass set to 25 u, melted the middle of the stack at 5000 K, held it at 3200 K for 4.5 ps, cooled it to 1400 K in 9 ps and then to 100 K, and relaxed it. r²SCAN at 500 eV (PAW, Γ point, dipole correction) then relaxed it for up to 12 steps, towards 0.12 eV/Å. Atoms tagged 0 stayed where the potentials put them, and those tagged 2 moved as one body. The undoped stacks' and crystalline oxides' values were calculated beforehand in the DFT code, with the same PAW files. A threshold shift is the vacuum step of a blank, which is the same stack with a layer of HfO₂, less this stack's.", "check_against_measurements": "This method missed its check: for six elements, differences between mean shifts were 0.32 V off, where 0.25 was allowed and predicting no change gives 0.44. That supports a large change's direction, and not its size. The other quantities are unchecked. Measured with Y alone, in other stacks: −0.14 V for 0.1 nm of its oxide, and −0.22 V for 0.7 nm (Zheng et al., IEEE Transactions on Electron Devices, 2022).", "limits": "There is no silicon channel, gate metal or fixed charge, and the layer was put at the interface by hand. The potentials have no explicit long-range electrostatics. PET-MAD's energies favour large dipoles more than r²SCAN's do, so it probably exaggerates differences between layers. The slab's free faces can set its gap. The melt's height is fixed by an assumed volume for each oxide, which the added thickness mostly repeats.", "note": "This is one small glass. Its step scatters from glass to glass by 0.6 to 1.2 V, depending on the layer, so only the mean of many is a prediction. A state's shares are as the DFT code divides it among the atoms, and another division would give other shares.", "zero_of_the_shifts": "The blank only adds HfO₂ to HfO₂, which should shift nothing, yet its vacuum step lies 0.26 ± 0.05 V from that of the stack with no layer, for an unknown cause. So the zero of these shifts is unsure by about that much, and those from the blank were mostly more negative than the measured ones.", "threshold_shift_of_all_cells_V": {"mean": -0.468, "standard_error": 0.07, "cells": 128, "mean_from_the_stack_with_no_layer": -0.203}, "r2SCAN": {"vacuum_step_hafnia_less_silica_eV": -1.219, "slab_gap_eV": 4.14, "highest_filled_state_shares": {"Si": 0.0, "O": 0.95, "Hf": 0.04, "Y": 0.01}, "lowest_empty_state_shares": {"Si": 0.01, "O": 0.46, "Hf": 0.48, "Y": 0.05}, "threshold_shift_V": -0.864, "largest_force_left_eV_per_angstrom": 0.069, "dopants": {"Y": {"effective_coordination_number": 5.33, "oxygen_bond_angstrom": 2.262, "share_of_its_oxygens_on_Si": 0.49, "share_of_its_oxygens_on_Hf": 0.66}}, "Si_O_Si_bridges": 38, "oxygens_on_one_Si": 20, "O_O_bonds": 0}, "structure_from_the_learned_potentials": {"cell_angstrom": [10.5, 10.5, 29.0], "elements": "Si Si Si O O Si O Si O O O O O Si O Si O Si O O O Si O O Si O O O O O Si Si Si O Si Si O Si O O O O Si O Si O O O O O Si Si O O O Si Si O O O Si O O Si O O O O O O O O Hf O O O Hf O O O O O O O O O O O Hf Hf O O O O Hf O Hf Hf Hf Hf Hf O O O O Hf O Hf O Hf Hf O O O O Hf O O Hf O Hf Hf Hf O O Hf Hf O Hf Hf O O O O Hf O O O O O O O O O O O O O O O O Y Y O Y O O Y Y Y O Y O Y", "tags": "10000010011110101010001000001111110011000001101000111111111011110110100012221221221222211111122111212121121212221121112221122111221221211122122111111111111111111111", "positions_angstrom": [[8.428, 5.622, 15.729], [4.351, 6.326, 8.69], [2.448, 8.462, 7.841], [2.838, 4.144, 6.001], [7.627, 9.33, 5.143], [5.653, 1.527, 7.59], [5.159, 0.767, 8.9], [7.677, 0.293, 5.837], [6.146, 0.677, 6.271], [6.62, 2.437, 14.622], [9.028, 6.156, 14.32], [4.071, 6.173, 10.277], [5.839, 7.688, 12.335], [7.079, 5.138, 5.943], [1.442, 6.958, 15.289], [1.261, 4.443, 6.25], [4.787, 4.313, 14.107], [0.442, 7.311, 6.191], [4.55, 9.387, 10.598], [1.574, 8.473, 6.457], [0.241, 3.421, 5.449], [9.214, 2.897, 5.766], [2.412, 5.587, 13.077], [8.537, 1.519, 5.107], [8.112, 7.9, 5.773], [5.745, 7.101, 8.531], [7.882, 7.853, 7.394], [10.353, 6.924, 7.642], [1.967, 3.541, 9.999], [3.664, 7.647, 13.773], [0.228, 7.367, 9.169], [2.168, 7.09, 13.805], [8.346, 7.909, 10.706], [0.502, 5.951, 9.965], [7.291, 6.694, 8.383], [4.309, 4.074, 6.679], [8.63, 2.385, 11.984], [9.648, 2.172, 10.768], [3.362, 9.729, 8.189], [4.557, 2.524, 6.992], [8.149, 4.062, 5.382], [8.451, 0.153, 7.255], [8.473, 1.536, 8.124], [9.651, 8.338, 9.874], [3.945, 10.459, 9.547], [7.405, 5.312, 7.535], [1.507, 8.328, 9.145], [3.285, 7.091, 7.755], [7.002, 2.208, 8.193], [9.685, 7.836, 5.339], [5.828, 9.098, 11.589], [1.758, 4.042, 13.263], [7.892, 6.536, 9.87], [6.859, 4.587, 12.733], [1.959, 3.67, 14.815], [10.126, 0.893, 17.11], [2.095, 2.236, 10.968], [9.059, 1.24, 9.591], [0.612, 1.61, 11.167], [4.376, 4.826, 8.114], [6.37, 4.014, 14.166], [8.797, 7.192, 12.072], [2.6, 2.92, 12.372], [0.721, 4.408, 9.444], [0.984, 4.418, 7.87], [3.008, 1.049, 10.34], [1.06, 7.968, 13.025], [9.368, 2.627, 7.364], [5.853, 10.267, 12.732], [7.318, 6.586, 5.209], [1.026, 5.926, 5.613], [5.529, 4.662, 5.754], [0.645, 9.915, 19.756], [3.786, 6.393, 22.071], [6.273, 1.146, 23.83], [3.786, 9.892, 22.073], [6.128, 3.034, 19.642], [6.315, 6.393, 21.873], [1.068, 6.389, 21.894], [1.778, 4.405, 18.809], [6.272, 4.644, 23.827], [3.473, 1.139, 23.891], [4.663, 0.973, 16.144], [8.713, 8.14, 23.893], [1.027, 4.639, 23.85], [6.273, 8.149, 23.823], [9.042, 2.886, 22.079], [7.442, 2.473, 18.191], [6.044, 9.848, 19.645], [0.914, 8.575, 16.645], [4.44, 9.96, 18.491], [4.906, 4.578, 20.305], [3.378, 5.217, 16.684], [6.315, 9.9, 21.869], [2.324, 6.39, 23.474], [10.424, 2.272, 18.013], [6.531, 6.548, 19.749], [3.802, 4.878, 18.587], [10.16, 1.138, 22.373], [7.608, 8.667, 16.879], [7.566, 9.891, 23.458], [1.892, 9.093, 18.389], [1.069, 9.891, 21.893], [0.571, 6.82, 17.758], [7.425, 4.728, 19.685], [2.324, 2.888, 23.473], [9.515, 4.607, 16.42], [10.157, 4.637, 22.376], [2.189, 0.882, 19.443], [7.565, 6.39, 23.46], [2.324, 9.89, 23.474], [9.042, 9.888, 22.077], [10.494, 8.07, 20.264], [2.537, 2.389, 17.334], [6.317, 2.889, 21.871], [6.847, 1.322, 16.524], [10.281, 4.617, 20.173], [7.011, 10.396, 17.925], [7.565, 2.887, 23.46], [3.473, 8.14, 23.89], [4.904, 4.642, 22.354], [1.191, 2.57, 19.608], [0.982, 6.316, 19.692], [1.07, 2.884, 21.891], [3.788, 2.891, 22.075], [9.712, 8.089, 13.717], [2.966, 0.456, 17.441], [9.091, 9.758, 13.053], [4.903, 8.144, 22.352], [4.905, 1.142, 22.353], [7.023, 10.162, 15.304], [1.029, 8.141, 23.851], [8.711, 4.637, 23.891], [7.388, 8.198, 18.999], [10.158, 8.14, 22.376], [5.325, 6.221, 18.275], [10.29, 1.206, 20.32], [9.873, 10.06, 18.096], [1.029, 1.142, 23.85], [8.715, 1.136, 23.892], [8.898, 1.272, 16.142], [9.043, 6.39, 22.081], [3.472, 4.642, 23.889], [5.45, 1.212, 20.229], [2.968, 9.142, 16.152], [0.241, 4.19, 12.831], [5.729, 8.216, 16.399], [2.891, 6.611, 19.371], [5.14, 8.103, 20.251], [7.24, 9.084, 10.707], [8.073, 6.692, 16.869], [7.721, 0.774, 13.352], [3.988, 7.937, 17.893], [9.857, 3.715, 10.105], [8.965, 3.974, 18.419], [9.569, 8.638, 15.72], [4.965, 3.284, 18.01], [3.927, 3.173, 15.845], [8.915, 4.92, 12.123], [4.867, 9.354, 14.8], [7.064, 4.793, 15.415], [4.648, 5.948, 12.333], [1.002, 0.301, 16.422], [1.231, 4.999, 16.452]]}, "structure_after_r2SCAN": {"cell_angstrom": [10.5, 10.5, 29.0], "elements": "Si Si Si O O Si O Si O O O O O Si O Si O Si O O O Si O O Si O O O O O Si Si Si O Si Si O Si O O O O Si O Si O O O O O Si Si O O O Si Si O O O Si O O Si O O O O O O O O Hf O O O Hf O O O O O O O O O O O Hf Hf O O O O Hf O Hf Hf Hf Hf Hf O O O O Hf O Hf O Hf Hf O O O O Hf O O Hf O Hf Hf Hf O O Hf Hf O Hf Hf O O O O Hf O O O O O O O O O O O O O O O O Y Y O Y O O Y Y Y O Y O Y", "tags": "10000010011110101010001000001111110011000001101000111111111011110110100012221221221222211111122111212121121212221121112221122111221221211122122111111111111111111111", "positions_angstrom": [[8.437, 5.559, 15.635], [4.351, 6.326, 8.69], [2.448, 8.462, 7.841], [2.838, 4.144, 6.001], [7.627, 9.33, 5.143], [5.653, 1.527, 7.59], [5.177, 0.75, 8.893], [7.677, 0.293, 5.837], [6.146, 0.677, 6.271], [6.565, 2.402, 14.6], [9.02, 6.127, 14.237], [4.06, 6.18, 10.269], [5.87, 7.691, 12.31], [7.079, 5.138, 5.943], [1.434, 6.856, 15.18], [1.261, 4.443, 6.25], [4.778, 4.277, 14.03], [0.442, 7.311, 6.191], [4.57, 9.385, 10.596], [1.574, 8.473, 6.457], [0.241, 3.421, 5.449], [9.214, 2.897, 5.766], [2.44, 5.513, 13.013], [8.537, 1.519, 5.107], [8.112, 7.9, 5.773], [5.745, 7.101, 8.531], [7.882, 7.853, 7.394], [10.353, 6.924, 7.642], [1.954, 3.524, 9.985], [3.668, 7.586, 13.694], [0.235, 7.354, 9.169], [2.176, 7.019, 13.713], [8.354, 7.912, 10.677], [0.47, 5.931, 9.967], [7.291, 6.694, 8.383], [4.309, 4.074, 6.679], [8.658, 2.346, 11.988], [9.653, 2.139, 10.756], [3.362, 9.729, 8.189], [4.557, 2.524, 6.992], [8.149, 4.062, 5.382], [8.451, 0.153, 7.255], [8.473, 1.536, 8.124], [9.661, 8.34, 9.854], [3.964, 10.442, 9.538], [7.405, 5.312, 7.535], [1.524, 8.299, 9.152], [3.285, 7.091, 7.755], [7.002, 2.208, 8.193], [9.685, 7.836, 5.339], [5.864, 9.106, 11.568], [1.767, 3.983, 13.188], [7.905, 6.528, 9.856], [6.876, 4.527, 12.675], [1.934, 3.557, 14.729], [10.102, 0.814, 16.959], [2.094, 2.201, 10.925], [9.047, 1.211, 9.585], [0.618, 1.567, 11.124], [4.376, 4.826, 8.114], [6.357, 3.972, 14.103], [8.795, 7.173, 12.028], [2.623, 2.852, 12.327], [0.708, 4.392, 9.44], [0.984, 4.418, 7.87], [3.017, 1.031, 10.302], [1.078, 7.893, 12.916], [9.368, 2.627, 7.364], [5.91, 10.264, 12.712], [7.318, 6.586, 5.209], [1.026, 5.926, 5.613], [5.529, 4.662, 5.754], [0.588, 9.786, 19.618], [3.757, 6.248, 21.925], [6.244, 1.002, 23.684], [3.757, 9.748, 21.927], [6.145, 2.896, 19.513], [6.286, 6.248, 21.727], [1.039, 6.244, 21.748], [1.771, 4.28, 18.686], [6.243, 4.499, 23.682], [3.444, 0.994, 23.745], [4.645, 0.832, 16.029], [8.684, 7.996, 23.748], [0.998, 4.495, 23.704], [6.244, 8.004, 23.677], [9.013, 2.741, 21.933], [7.516, 2.33, 18.128], [5.998, 9.719, 19.524], [0.911, 8.458, 16.535], [4.405, 9.809, 18.368], [4.86, 4.385, 20.155], [3.37, 5.086, 16.543], [6.286, 9.755, 21.723], [2.295, 6.245, 23.328], [10.419, 2.19, 17.855], [6.517, 6.431, 19.608], [3.808, 4.7, 18.426], [10.131, 0.993, 22.228], [7.625, 8.579, 16.806], [7.536, 9.746, 23.312], [1.857, 8.965, 18.275], [1.04, 9.746, 21.747], [0.556, 6.696, 17.638], [7.402, 4.608, 19.566], [2.295, 2.744, 23.327], [9.512, 4.493, 16.252], [10.128, 4.493, 22.23], [2.136, 0.743, 19.319], [7.536, 6.246, 23.314], [2.295, 9.745, 23.328], [9.013, 9.744, 21.931], [10.472, 7.93, 20.122], [2.591, 2.283, 17.266], [6.288, 2.744, 21.725], [6.798, 1.24, 16.481], [10.264, 4.484, 20.028], [6.994, 10.299, 17.85], [7.536, 2.742, 23.314], [3.444, 7.995, 23.744], [4.875, 4.498, 22.208], [1.161, 2.443, 19.474], [0.99, 6.179, 19.563], [1.041, 2.739, 21.746], [3.759, 2.746, 21.929], [9.739, 8.051, 13.629], [2.948, 0.329, 17.341], [9.124, 9.719, 12.965], [4.874, 7.999, 22.206], [4.876, 0.998, 22.208], [7.027, 10.087, 15.26], [1.0, 7.997, 23.705], [8.682, 4.492, 23.746], [7.384, 8.095, 18.904], [10.129, 7.996, 22.23], [5.32, 6.067, 18.144], [10.248, 1.081, 20.172], [9.835, 9.98, 17.948], [1.0, 0.997, 23.705], [8.686, 0.992, 23.746], [8.873, 1.196, 15.983], [9.014, 6.245, 21.936], [3.442, 4.497, 23.743], [5.417, 1.084, 20.082], [2.953, 9.03, 16.043], [0.263, 4.155, 12.729], [5.758, 8.114, 16.319], [2.896, 6.449, 19.216], [5.117, 7.953, 20.104], [7.252, 9.083, 10.658], [8.118, 6.588, 16.829], [7.803, 0.75, 13.39], [3.971, 7.777, 17.754], [9.849, 3.673, 10.072], [8.95, 3.915, 18.276], [9.56, 8.555, 15.627], [5.069, 3.151, 17.804], [3.925, 3.031, 15.692], [8.915, 4.905, 12.066], [4.892, 9.282, 14.725], [7.047, 4.779, 15.332], [4.687, 5.937, 12.301], [0.992, 0.215, 16.303], [1.222, 4.882, 16.357]]}, "run_times": ["melt and quench of 2 cells with the learned potential PET-MAD, 64 runs (164 atoms): 2,638 to 8,267 s each on 4 vCPUs (AMD EPYC, Intel Xeon).", "r²SCAN relaxation, 128 runs (164 atoms): 107 to 719 s each on 16 vCPUs (AMD EPYC, Intel Xeon).", "HSE06 single point, 4 runs (164 atoms): 399 to 619 s each on 16 vCPUs (AMD EPYC, Intel Xeon)."]}